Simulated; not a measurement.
{"guest": "Zn", "face": "Mo₃Si(110)", "about": "Zn in place of Mo, from the face inwards. That bears on whether it gathers at the face of a growing film of Mo3Si, or is buried in it. The face was cut from the crystal with a = 4.89 Å, with Si outermost.", "method": "Plane-wave PAW DFT in VASP 6.6.1, with its usual datasets at 450 eV. rev-vdW-DF2 made the structures, from the proposals of the learned potential PET-MAD. RPBE, BEEF-vdW and r²SCAN+rVV10 are single points on those, with all lengths scaled to each one's own lattice. The face is an ideal one, in a small cell with no other defect, and energies are electronic unless they say otherwise. The slab is Mo36Si16, 10.1 Å thick with its lowest 16 atoms held, in a cell of 0.68 nm² by 23.9 Å. Its k-mesh is 3×3 for structures and 4×4 shifted for energies, which are extrapolated from a Gaussian smearing of 0.2 eV, and have a dipole correction. The slab's runs have no spin, and each state was tested for a magnet from one start in rev-vdW-DF2. Against rev-vdW-DF2's, lengths are +0.8% in RPBE, +0.4% in BEEF-vdW, -0.2% in r²SCAN+rVV10. The guest is counted from solid Zn, and the atom that it replaces from solid Mo, which needn't be in equilibrium with this compound.", "search": "One Mo atom was replaced in each of 4 of its planes. At each site, PET-MAD relaxed 32 starts up to 1.5 Å off the site, and DFT the lowest one or two that stayed within 2.4 Å of it and left the other atoms on theirs. Any structure in which whole planes of the film had slid was set aside, even if lower, since these values are for the unfaulted film. The guest may be lower between the atoms, on top of the face, or where a neighbour has filled the site, none of which is sought here, and nor is any barrier.", "known_errors": ["Our check against measurements, mostly quoted ones, had only lone atoms in pure metals, with no halogen and only two on a lattice site. It added the interstitials' zero-point energies. For the deepest H's energy against the enthalpy of solution in the bulk, in 14 cases (H), rev-vdW-DF2 was off by a mean 0.11 eV (24% of their mean size), and by 21% in the changes between them, which met our mark. The first figure is 42% in RPBE, 52% in BEEF-vdW and 23% in r²SCAN+rVV10. For the face's state against the deepest, beside the enthalpy of segregation, in 15 cases (C, S, Si and H), rev-vdW-DF2 was off by a mean 0.29 eV (23% of their mean size), and by 56% in the changes between them, which missed our mark. The first figure is 25% in RPBE, 25% in BEEF-vdW and 30% in r²SCAN+rVV10. Those on a lattice site were off by 0.70 eV (50%) and 0.75 eV (79%), against measurements that we had marked beforehand as weak.", "In random samples, the differences between a case's states and tops moved by a mean 0.01 eV (1% of their mean size) and at most 0.10 eV, in 174 cases, with two more k-points each way in rev-vdW-DF2. Lone atoms' formation energies then moved by a mean 0.01 eV (1% of their mean size) and at most 0.14 eV, in 171 cases. The Bader charges' grid wasn't tested.", "Our DFT code, a second code with its own datasets, differed on the energies between states and tops by a mean 0.02 eV (1% of their mean size) and at most 0.14 eV, in 122 cases, and in r²SCAN+rVV10 by a mean 0.02 eV (1% of their mean size) and at most 0.15 eV, in 122 cases. It didn't repeat the formation energies.", "On lattice sites, a larger slab moved those differences in rev-vdW-DF2 by a mean 0.11 eV (13% of their mean size) and at most 0.53 eV, in 18 cases, and the formation energies by a mean 0.09 eV (5% of their mean size) and at most 0.59 eV, in 20 cases.", "Between the atoms, a larger slab moved those differences in rev-vdW-DF2 by a mean 0.08 eV (4% of their mean size) and at most 0.37 eV, in 9 cases, and the formation energies by a mean 0.05 eV (4% of their mean size) and at most 0.20 eV, in 9 cases.", "With three times the starts, on the same potential, 1 of 119 states and 1 of 15 tops were new or over 0.05 eV lower."], "sites": [{"site_under_the_outermost_atoms_Å": 0.6, "the_guest_lies": "in the site", "formation_energy_eV": {"rev-vdW-DF2": 0.66, "RPBE": 0.71, "BEEF-vdW": 0.69, "r²SCAN+rVV10": 0.76, "range": "0.10 eV, 14% of their mean size", "signs": "agree"}, "energy_over_that_at_4.1_Å_eV": {"rev-vdW-DF2": -1.01, "RPBE": -0.96, "BEEF-vdW": -1.0, "r²SCAN+rVV10": -0.96, "range": "0.05 eV, 5% of their mean size", "signs": "agree"}, "in_rev-vdW-DF2": {"move_off_the_site_Å": 0.25, "height_over_the_clean_face's_outermost_atoms_Å": -0.41, "nearest_neighbours_Å": {"Si": [2.59, 2.59, 2.87, 2.89], "Mo": [2.74, 2.88, 2.88, 3.13, 3.13]}, "bader_charge_e": 0.23, "largest_move_of_a_film_atom_Å": 0.05, "it_and_its_neighbours_Å": "Zn 0.00 0.00 -0.41; Si 1.88 1.73 0.01; Si -1.00 -2.35 0.01; Mo -1.57 1.11 -2.37; Si -2.32 1.64 0.02; Mo 1.22 -2.35 -1.53; Mo 2.63 -0.37 -1.53; Si 0.48 -0.34 -3.24; Mo -1.69 -1.74 -2.38; Mo 1.08 2.18 -2.38"}}, {"site_under_the_outermost_atoms_Å": 1.5, "the_guest_lies": "beside or over the vacancy, rather than in it", "formation_energy_eV": {"rev-vdW-DF2": 1.0, "RPBE": 1.0, "BEEF-vdW": 1.04, "r²SCAN+rVV10": 1.09, "range": "0.09 eV, 9% of their mean size", "signs": "agree"}, "energy_over_that_at_4.1_Å_eV": {"rev-vdW-DF2": -0.67, "RPBE": -0.67, "BEEF-vdW": -0.66, "r²SCAN+rVV10": -0.63, "range": "0.04 eV, 6% of their mean size", "signs": "agree"}, "in_rev-vdW-DF2": {"move_off_the_site_Å": 1.38, "height_over_the_clean_face's_outermost_atoms_Å": -0.15, "nearest_neighbours_Å": {"Si": [2.34, 2.34], "Mo": [2.7, 2.7, 2.83, 2.83]}, "bader_charge_e": -0.07, "largest_move_of_a_film_atom_Å": 0.16, "it_and_its_neighbours_Å": "Zn 0.00 0.00 -0.15; Si -0.84 2.18 0.04; Si 0.85 -2.18 0.04; Mo -1.34 -1.90 -1.52; Mo 1.34 1.90 -1.52; Mo 2.76 -0.44 -0.59; Mo -2.76 0.44 -0.59"}}, {"site_under_the_outermost_atoms_Å": 2.4, "the_guest_lies": "in the site", "formation_energy_eV": {"rev-vdW-DF2": 1.45, "RPBE": 1.49, "BEEF-vdW": 1.5, "r²SCAN+rVV10": 1.49, "range": "0.05 eV, 3% of their mean size", "signs": "agree"}, "energy_over_that_at_4.1_Å_eV": {"rev-vdW-DF2": -0.22, "RPBE": -0.18, "BEEF-vdW": -0.2, "r²SCAN+rVV10": -0.23, "range": "0.05 eV, 24% of their mean size", "signs": "agree"}, "in_rev-vdW-DF2": {"move_off_the_site_Å": 0.08, "height_over_the_clean_face's_outermost_atoms_Å": -2.42, "nearest_neighbours_Å": {"Si": [2.45, 2.54, 2.78, 2.78], "Mo": [2.54, 2.57, 2.85, 2.85, 2.9, 2.91]}, "bader_charge_e": 0.05, "largest_move_of_a_film_atom_Å": 0.16, "it_and_its_neighbours_Å": "Zn 0.00 0.00 -2.42; Si -0.70 0.49 -0.12; Mo -1.55 1.10 -4.10; Si 1.97 -1.39 -3.21; Mo 1.44 -1.02 -0.55; Si -2.26 -1.39 -3.24; Si 0.56 2.60 -3.24; Mo -0.21 -2.84 -2.38; Mo 2.61 1.15 -2.38; Mo -0.15 -1.40 -4.96; Mo 1.27 0.61 -4.96"}}, {"site_under_the_outermost_atoms_Å": 4.1, "the_guest_lies": "in the site", "formation_energy_eV": {"rev-vdW-DF2": 1.67, "RPBE": 1.67, "BEEF-vdW": 1.7, "r²SCAN+rVV10": 1.72, "range": "0.05 eV, 3% of their mean size", "signs": "agree"}, "in_rev-vdW-DF2": {"move_off_the_site_Å": 0.04, "height_over_the_clean_face's_outermost_atoms_Å": -4.09, "nearest_neighbours_Å": {"Mo": [2.49, 2.51, 2.98, 2.98, 2.98, 2.98, 3.0, 3.0, 3.0, 3.0], "Si": [2.69, 2.69, 2.74, 2.74]}, "bader_charge_e": 0.11, "largest_move_of_a_film_atom_Å": 0.04, "it_and_its_neighbours_Å": "Zn 0.00 0.00 -4.09; Mo -1.45 1.03 -5.83; Mo 1.48 -1.05 -2.35; Si 2.06 1.50 -3.23; Si -0.73 -2.45 -3.23; Si -2.13 1.51 -3.24; Si 0.66 -0.47 -6.71; Mo 2.80 -0.47 -4.98; Mo 1.38 -2.48 -4.98; Mo 1.34 2.02 -5.82; Mo -1.46 -1.94 -5.82; Mo -1.48 -0.46 -1.52; Mo -0.06 1.55 -1.52; Mo -2.85 -0.94 -4.08; Mo -0.06 3.00 -4.09"}}], "run_times": ["rev-vdW-DF2 single points on a crystal at several volumes in VASP, 3 runs (1 to 8 atoms): 353 to 710 s each on 16 vCPUs (AMD EPYC).", "RPBE single points on a crystal at several volumes in VASP, 3 runs (1 to 8 atoms): 25 to 120 s each on 16 vCPUs (AMD EPYC).", "BEEF-vdW single points on a crystal at several volumes in VASP, 3 runs (1 to 8 atoms): 263 to 517 s each on 16 vCPUs (AMD EPYC, Intel Xeon).", "r²SCAN+rVV10 single points on a crystal at several volumes in VASP, 3 runs (1 to 8 atoms): 94 to 455 s each on 16 vCPUs (AMD EPYC).", "a search with the learned potential PET-MAD, 5 runs (52 atoms): 34 to 79 s each on 16 vCPUs (AMD EPYC, Intel Xeon).", "rev-vdW-DF2 relaxation of a slab in VASP, with the learned potential PET-MAD choosing the steps, 7 runs (52 atoms): 616 to 2,790 s each on 16 vCPUs (AMD EPYC, Intel Xeon).", "rev-vdW-DF2 single point on a slab in VASP, with Bader's charges by critic2, 5 runs (52 atoms): 608 to 724 s each on 16 vCPUs (AMD EPYC, Intel Xeon).", "RPBE, BEEF-vdW and r²SCAN+rVV10 single points on a slab in VASP, 5 runs (52 atoms): 2,522 to 5,931 s each on 16 vCPUs (AMD EPYC, Intel Xeon).", "rev-vdW-DF2 test for spin in VASP, 5 runs (52 atoms): 1,137 to 2,378 s each on 16 vCPUs (AMD EPYC, Intel Xeon)."]}